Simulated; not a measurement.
{"formula": "LiVO2", "space_group": "R-3m", "property": "sound speeds, the Debye temperature, and rough estimates of the thermal conductivity", "method": {"name": "Christoffel's equation for sound, starting from the crystal as relaxed in PBEsol", "program": "dft", "in_general": "The elastic constants, from strained cells in the ground state's own method, give the speeds and the Debye temperature. Cahill's model gives the conductivity of a glass, and Slack's formula a rough one for the crystal, with no scattering calculated and the anharmonicity guessed from Poisson's ratio. In our test on 51 measured crystals, with r²SCAN's elastic constants, Slack's was typically off by a factor of 2.6, either way. The ground state's own program gives the stresses. Our own scripts fit the elastic constants to them, and apply the published formulas.", "caveats": ["The ground state's runs didn't search the filling of the open d or f shell, so a state of lower energy, perhaps with a gap, may have been missed."]}, "values": {"longitudinal_sound_speed_of_a_polycrystal_in_km/s": null, "shear_sound_speed_of_a_polycrystal_in_km/s": null, "Debye_mean_of_the_sound_speeds_in_km/s": null, "highest_sound_speed_in_any_direction_in_km/s": null, "lowest_sound_speed_in_any_direction_in_km/s": null, "acoustic_impedance_of_a_polycrystal_in_MRayl": null, "Debye_temperature_from_the_elastic_constants_in_K": null, "least_lattice_thermal_conductivity_at_300_K_by_Cahill's_model_in_W/(m_K)": null, "lattice_thermal_conductivity_at_300_K_by_Slack's_formula_in_W/(m_K)": null}, "structure": {"cell": {"a": 2.803, "c": 14.77}, "sites": [["Li", "3a", 0, 0, 0], ["V", "3b", 0, 0, 0.5], ["O", "6c", 0, 0, 0.2461]], "relaxed_in": "PBEsol", "starting_structure": "a calculated one from the Materials Project"}, "notes_on_the_results": {"notes": ["Sound, from the elastic constants by the DFT code's PBEsol: not settled. A strained cell lies 1.1 meV per atom higher than it would if its stress were linear in the strain, so the stresses give no reliable elastic constants. That can happen where a strain lets an open shell's orbitals or spins settle into another state, or where the crystal is near an instability."]}, "run_times": {"this_calculation": ["PBEsol relaxation in a fixed cell for the elastic constants, 10 runs (16 atoms, 2,890 k-points, spin-polarised): from 1.8 min (3 steps) to 13 min (7 steps) on 16 vCPUs, summing to 63 min."]}}